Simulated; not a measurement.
{"formula": "LaLuO3", "space_group": "R-3c", "property": "large polarons", "method": {"name": "r²SCAN, by Fröhlich's model and Feynman's solution of it, from the band masses, the Born charges and the vibrations at Γ", "program": "dft", "known_error": "In our tests on six simple semiconductors and halides, the electrons' coupling lay within 20% of the value that follows from measurements in five (listed by Devreese, arXiv:cond-mat/0004497) and was half of it in CuCl (whose measured phonon we took from memory), and holes, edges of d or f bands and compounds of Pb, Bi or Po weren't tested."}, "notes": ["The remaining notes are on the crystal's structure and ground state.", "The gap in r²SCAN is typically 20 to 30% too narrow, by our tests."], "caution": "Some of these results are doubtful; see the notes after them.", "values": {"electron_frohlich_coupling": null, "electron_polaron_binding_meV": null, "electron_polaron_mass_m_e": null, "hole_frohlich_coupling": null, "hole_polaron_binding_meV": null, "hole_polaron_mass_m_e": null, "mean_longitudinal_polar_phonon_meV": null}, "structure": {"cell": {"a": 5.962, "c": 14.367}, "sites": [["La", "6a", 0, 0, 0.25], ["Lu", "6b", 0, 0, 0], ["O", "18e", 0.3905, 0, 0.25]], "relaxed_in": "r²SCAN", "starting_structure": "a calculated one from the Open Quantum Materials Database"}, "ground_state": {"method": "r²SCAN", "program": "dft", "energy_above_hull_meV_per_atom": 45, "magnetic_order": "none"}, "notes_on_the_results": {"notes": ["A vibration at Γ is imaginary, at 106i cm⁻¹, so the crystal would distort. That vibration's kinetic energy is 57% O and 39% La. The model can't be solved with that vibration. ε∞, which doesn't depend on the vibrations, is 4.38.", "The remaining notes are on the crystal's structure and ground state.", "The crystal lies 45 meV per atom above another structure of this formula, one from the Materials Project in space group Pnma."]}, "run_times": {"this_property": ["r²SCAN DFPT Γ-point phonons, permittivity and Born charges with their ground state (10 atoms, 4×4×4 k-mesh, further k-points of its own for the field's response): 19 s on 16 vCPUs (AMD EPYC).", "r²SCAN single point with band energies, 5 runs (10 atoms, 4×4×4 k-mesh): from 4 s (bands at 1 k-point) to 11 s (bands at 56 k-points) on 4 vCPUs (AMD EPYC), summing to 40 s.", "Together these used 7.7 vCPU-minutes."]}}